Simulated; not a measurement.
{"formula": "Rb3P2Br9", "space_group": "P-3m1", "property": "orbital make-up of the electronic states", "method": {"name": "r²SCAN+rVV10, with Löwdin's projections of the states", "program": "our DFT code", "known_error": "In our tests on 61 crystals, our DFT code and VASP agreed within 0.05 eV on a centre and 1 point on a share nine times in ten, but another choice of orbitals often changes a share by 10 to 60% of itself, and typically moves a centre by 0.1 eV, or by 0.3 for an early metal's d and 0.7 for a metal's p."}, "notes": ["Our DFT code projects the states on free atoms' orbitals, made orthogonal by Löwdin's method, and our own script averages over energy, so counts and shares are approximate.", "A shell's centre is the mean energy of the middle 80% of its filled states, over all its element's atoms, and its marks are the means around their 10% and 90% points. Its count includes its share of the bonds, so a formally empty shell has one too.", "Energies are from the valence-band top, and states are counted down to −17 eV. A shell may have gaps between its marks, so its centre is a mean and needn't be a level. Weight in a distant band can pull a mark far out, and the centre too.", "The shares of the highest filled and the lowest empty state are means over any states that are degenerate with them. Those within 0.3 eV can differ, since a flatter band nearby can outweigh that state.", "The rest of the states lies in shells that aren't named, such as most elements' outer s, or in no orbital, as between the atoms. Most metals' empty p shells aren't projected on, so their neighbours' counts and shares take in part of that weight.", "These states are calculated without spin–orbit coupling, which would split Br 4p and Rb 4p.", "The remaining notes are on the crystal's structure and ground state.", "The gap of a halide in r²SCAN+rVV10 is typically 25 to 35% too narrow, by our tests."], "values": {"filled_shells": {"Rb 4p": {"electrons_per_atom": 6.0, "centre_eV": -10.31, "lower_mark_eV": -10.4, "upper_mark_eV": -10.2}, "P 3p": {"electrons_per_atom": 2.6, "centre_eV": null, "lower_mark_eV": null, "upper_mark_eV": -3.0}, "Br 4p": {"electrons_per_atom": 5.4, "centre_eV": -2.47, "lower_mark_eV": -4.9, "upper_mark_eV": -1.2}}, "shares_within_0.3_eV_of_the_valence_band_top_percent": {"Br 4p": 71, "P 3p": 3, "the rest": 26}, "shares_within_0.3_eV_of_the_conduction_band_bottom_percent": {"P 3p": 57, "Br 4p": 30, "the rest": 13}, "shares_of_the_highest_filled_state_percent": {"Br 4p": 72, "the rest": 28}, "shares_of_the_lowest_empty_state_percent": {"P 3p": 55, "Br 4p": 29, "the rest": 16}}, "structure": {"cell": {"a": 7.41, "c": 9.08}, "sites": [["Rb", "1a", 0, 0, 0], ["Rb", "2d", "1/3", "2/3", 0.3176], ["P", "2d", "1/3", "2/3", 0.8102], ["Br", "3e", 0.5, 0, 0], ["Br", "6i", 0.175, 0.825, 0.6678]], "relaxed_in": "r²SCAN+rVV10", "starting_structure": "a calculated one, made by putting other elements into a structure from the Materials Project or the Crystallography Open Database and relaxing it with the learned potential PET-OMat"}, "ground_state": {"method": "r²SCAN+rVV10", "program": "our DFT code", "energy_above_hull_meV_per_atom": 0, "magnetic_order": "none"}, "notes_on_the_results": {"notes": ["Part of P 3p lies far down, among the s bands, which pull its lower mark down to −13.4 eV, and can pull its centre too, which comes out at −5.51 eV, so neither is given as a value.", "The highest energy at which Rb 4p holds most of the states is −10.18 eV, with no empty range between that and the next filled states."]}, "run_times": {"this_property": ["Our DFT code, r²SCAN+rVV10 single point with density of states (14 atoms, 48 k-points, 486-point k-mesh for the density of states): 25 s on 16 vCPUs (Intel Xeon)."]}}